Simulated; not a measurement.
{"formula": "NaTlNiF6", "space_group": "P-31c", "property": "lattice thermal conductivity", "of": {"temperature_K": 600}, "method": {"name": "the phonons' Boltzmann equation with three-phonon, four-phonon and isotope scattering but none by spins, and wave-like tunnelling between branches, on forces from r²SCAN+U", "program": "The DFT code, phono3py 4.13 and FourPhonon 1.3, with our own scripts for the force constants", "known_error": "In our tests near 300 K, some in PBEsol, crystals that were too anharmonic for this method or had imaginary modes came out at 0.3 to 4 times the measured value."}, "notes": ["The crystal is taken as perfectly ordered, and any mixing of its elements on one kind of site, as in a solid solution, would usually lower the conductivity, and greatly if their masses differ widely.", "The forces are those of the ferromagnetic state that was calculated, at 0 K. Heat that the spins carry is left out, and so is their scattering of phonons. That scattering would lower the lattice's part, above all where the spins are disordered. In our test at 300 K, MnF₂, MnO and MnTe, and NiO and Fe₂O₃ with a U, came out at 0.7 to 1.4 times their measured conductivities, but Cr₂O₃ at 3.4 times.", "Wavevectors q are in the reciprocal axes of the conventional cell.", "The vibrations are calculated without spin–orbit coupling, which can shift them with such heavy atoms.", "The remaining notes are on the crystal's structure and ground state.", "In our tests on five chlorides and bromides, the gap in r²SCAN with a U was up to 1.5 eV too narrow. We have tested no fluoride, whose gap may be several eV too narrow.", "r²SCAN+U can choose the wrong magnetic order, or give one to a crystal that really has none."], "caution": "Some of these results are doubtful; see the notes after them.", "values": {"conductivity_W_per_m_K": null}, "structure": {"cell": {"a": 5.538, "c": 9.329}, "sites": [["Na", "2b", 0, 0, 0], ["Tl", "2c", "1/3", "2/3", 0.25], ["Ni", "2d", "2/3", "1/3", 0.25], ["F", "12i", 0.0237, 0.3647, 0.6342]], "relaxed_in": "r²SCAN+U (U = 2.4 eV on Ni)", "starting_structure": "a calculated one from the Alexandria database"}, "ground_state": {"method": "r²SCAN+U", "program": "dft", "energy_above_hull_meV_per_atom": 32, "magnetic_order": "ferromagnetic", "kind_of_order_is_decided_in_this_method": false}, "notes_on_the_results": {"notes": ["The conductivity isn't settled, since in displacements as large as thermal motion's at 600 K the cubic forces are 31.6% of the harmonic ones, and we trust force constants of the lattice at rest only up to 30%. The fitted force constants give no imaginary phonon.", "Its phonons' widths are on average 10.6% of their frequencies, where we trust this perturbation theory only up to 8%. The solution itself came to 0.99 W/(m K), as a mean over directions. That and the figures below may be far off, and count as no values. In our tests, crystals that were too anharmonic mostly came out at 0.4 to 0.9 times their measured conductivities, but CuI at 4 times. The force constants were fitted to the forces in 78 randomly displaced supercells, with Born charges found by perturbation theory with PBEsol+U, on the crystal as relaxed in that, with a U of 6.2 eV on Ni.", "By direction, the solution came to 1.13 W/(m K) in the plane of a and b, and 0.72 along c.", "The heat capacity is 2.90 MJ/(m³ K). In displacements as large as classical thermal motion's, the cubic forces are 32% of the harmonic ones. The strongest bonds set that figure, which says little of a loosely held atom. Over all the modes, most of which carry little heat, the phonons' widths are on average 10.6% of their frequencies. Four-phonon collisions make 21% of the scattering of those that carry the heat.", "Half of the heat is carried by phonons below 42 cm⁻¹, and nine tenths below 163, in a spectrum that reaches 466 and whose widest gap runs from 249 to 277. Half is carried by free paths of over 4.6 nm, in modes that hold 0.97% of the heat capacity. Half is carried by phonons that are faster than 1.6 km/s, and half by those that live longer than 2.6 ps. These medians follow whichever modes still carry the heat, so more scattering can raise them.", "By frequency, in steps of 50 cm⁻¹ from zero, the shares of the heat are 55, 26, 7, 5, 2, 1 and 3%, with 2% above 350. By branch, counted from the lowest at each wavevector, the first 6 carry 16, 15, 23, 2, 10 and 8%, and the other 48 together 26%.", "These are the 8 modes with the largest shares of the heat on this mesh of 405 wavevectors, each with its number of equivalent wavevectors, its frequency, speed and lifetime, and their joint share: branch 3 at q = (1/9, 0, 0), ×6, 33 cm⁻¹, 4.1 km/s, 7.0 ps, 9.1%; branch 3 at q = (1/9, 0, 1/5), ×12, 38 cm⁻¹, 3.5 km/s, 3.2 ps, 5.2%; branch 1 at q = (1/9, 0, 1/5), ×12, 17 cm⁻¹, 1.6 km/s, 14 ps, 4.7%; branch 2 at q = (1/9, 0, 0), ×6, 16 cm⁻¹, 2.1 km/s, 9.8 ps, 3.2%; branch 2 at q = (1/9, 0, 1/5), ×12, 21 cm⁻¹, 1.9 km/s, 6.2 ps, 3.0%; branch 1 at q = (1/9, 0, 0), ×6, 15 cm⁻¹, 1.9 km/s, 10 ps, 2.9%; branch 3 at q = (0, 0, 1/5), ×2, 18 cm⁻¹, 2.4 km/s, 17 ps, 2.4%; branch 6 at q = (2/9, 0, 1/5), ×12, 63 cm⁻¹, 2.8 km/s, 2.5 ps, 1.9%. The modes nearest Γ also stand for the longer waves that the mesh misses, so their shares, and those of the lowest frequencies, depend on the mesh. The four-phonon rates are sampled at random, so the lifetime and share of a mode that is scattered mostly that way can be far off.", "It would be 18% higher without four-phonon scattering, the same with one isotope of each element, and the same by relaxation times. Tunnelling between modes gives 40% of it, or 0.39 W/(m K), which is left out of the shares of the heat above. Our own correction for the longest sound waves, which phono3py's mesh samples poorly, gives 8% of the conductivity. In grains of 100 nm, whose walls scatter every phonon, it is 0.93 W/(m K), or 94% as much. That includes 0.39 W/(m K) of tunnelling, which was calculated again with the walls' scattering added to the modes' widths. Of the heat in those grains, tunnelling aside, half is carried below 48 cm⁻¹ and nine tenths below 174, and the lowest three branches carry 50%. With tunnelling, the conductivity within such a grain is 1.06 W/(m K) along a, 1.06 along b and 0.69 along c. Tunnelling isn't calculated again for the mean values without four-phonon scattering and with one isotope of each element, but is held at 0.39 W/(m K).", "By the fitted force constants, the lowest optical mode at Γ is 47 cm⁻¹, moving the atoms mostly along c, with 87% of its kinetic energy on Tl and 12% on F; and the lowest mode of the waves that double the cell, at M, is 29 cm⁻¹, moving the atoms mostly along c, with 82% of its kinetic energy on Tl and 12% on F. Under 40 cm⁻¹ the fit can be off by tens of cm⁻¹, and can hide a weak instability. A mode can be low because its atoms are heavy, so these shares needn't show which atom is held most loosely.", "At 600 K its phonons are strongly damped. Heat then also shifts their frequencies, which is left out, and can change the value by a third or more.", "A separate calculation of its harmonic spectrum, by frozen waves, found no imaginary mode at its own wavevectors.", "The remaining notes are on the crystal's structure and ground state.", "The magnetic order is undecided, since the lowest states are too close to rank with confidence."]}, "run_times": {"this_property": ["Drawing of randomly displaced supercells: 3 s on 4 vCPUs (AMD EPYC).", "r²SCAN+U single point, 82 runs (spin-polarised): from 9 s (54 atoms, 6 k-points) to 2.0 min (90 atoms, 2×2×2 k-mesh) on 16 vCPUs, summing to 48 min.", "PBEsol+U single point, 2 runs (18 atoms, spin-polarised): 8 s (48 k-points) and 16 s (196 k-points) on 4 vCPUs (Intel Xeon 6975P-C).", "PBEsol+U relaxation (18 atoms, 48 k-points, spin-polarised, 6 steps): 35 s on 4 vCPUs (Intel Xeon Platinum 8124M).", "PBEsol+U single point with band energies, 2 runs (18 atoms, 196 k-points, spin-polarised): 18 s (bands at 15 k-points) and 41 s (bands at 53 k-points) on 4 vCPUs.", "PBEsol+U DFPT permittivity and Born charges with their ground state (18 atoms, 75 k-points, further k-points of its own for the field's response, spin-polarised): 2.4 min on 4 vCPUs (Intel Xeon Platinum 8124M).", "phono3py and FourPhonon, phonon Boltzmann transport with three-phonon scattering and randomly sampled four-phonon processes, after a fit of force constants to given forces (18 atoms, 405 three-phonon q-points): 3.4 min on 16 vCPUs (AMD EPYC).", "Together these used 14 vCPU-hours."]}}